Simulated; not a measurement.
{"formula": "LaTa3O9", "space_group": "Pnma", "property": "Seebeck coefficient against doping and temperature", "of": {"carriers": "electrons"}, "method": {"name": "Boltzmann equation at a constant relaxation time, on HSE06's bands with spin–orbit coupling, as our own script fitted them to its levels and r²SCAN's", "program": "The DFT code and BoltzTraP2 26.3.1", "known_error": "In our only tests with gaps over 1 eV in r²SCAN, on three oxides and TiCoSb, whose gaps reach 2.2 eV, it fell short of all 14 measured coefficients, typically by a third. Our checks add no k-points between the lines that a note describes, so a value can occasionally be off by several times what they show, above all where many bands cross near an edge, as in a supercell."}, "notes": ["Each mass is that of one parabolic band with as many electrons and the same conductivity or Seebeck coefficient.", "While one sign of carrier conducts, the coefficient depends on how the relaxation time changes with energy, and not on its length. The second set of values has scattering in proportion to the density of states, which in doped crystals missed measurements by more, nearly always falling short, and sometimes had the wrong sign.", "The highest power factor is sought among the dopings of 10¹⁷ to 10²¹ per cm³ that give the coefficient the carriers' own sign, and leave the Fermi level within 0.5 eV of the gap.", "Doping only moves the Fermi level in the static crystal's bands, which is crude at 10²¹ per cm³. Phonon drag and polarons are left out, and whether the crystal can be so doped or so heated isn't calculated.", "The remaining notes are on the crystal's structure and ground state.", "In a wide-gap oxide of Ti, V, Nb, Ta, Mo or W, the gap in r²SCAN is typically 0 to 15% below the measured edge of absorption, by our tests."], "caution": "Some of these results are doubtful; see the notes after them.", "values": {"net_doping_per_cm3": [1e+18, 1e+19, 1e+20, 1e+21], "seebeck_coefficient_microvolt_per_K": {"300 K": [-675, -476, -278, -79], "600 K": [-722, -523, -324, -122], "900 K": [-750, -552, -353, -152]}, "seebeck_coefficient_with_scattering_by_density_of_states_microvolt_per_K": {"300 K": [-688, -490, -293, -107], "600 K": [-738, -540, -341, -130], "900 K": [-755, -556, -357, -147]}, "seebeck_coefficient_by_axis_microvolt_per_K": {"a": {"300 K": [-637, -438, null, null], "600 K": [null, null, null, null], "900 K": [null, null, null, null]}, "b": {"300 K": [-678, -479, -281, -81], "600 K": [-723, -525, -326, -122], "900 K": [-750, -551, -352, -151]}, "c": {"300 K": [-602, -403, -201, null], "600 K": [null, null, null, null], "900 K": [null, null, null, null]}}, "conductivity_over_relaxation_time_1e18_per_ohm_m_s": {"300 K": [0.022, 0.22, 2.2, 21], "600 K": [0.021, 0.21, 2.1, 20], "900 K": [0.02, 0.2, 2.0, 20]}, "conductivity_over_relaxation_time_by_axis_1e18_per_ohm_m_s": {"a": {"300 K": [0.0013, 0.013, null, null], "600 K": [null, null, null, null], "900 K": [null, null, null, null]}, "b": {"300 K": [0.063, 0.63, 6.3, 62], "600 K": [0.062, 0.62, 6.1, 60], "900 K": [0.06, 0.6, 5.9, 58]}, "c": {"300 K": [0.002, 0.02, 0.18, null], "600 K": [null, null, null, null], "900 K": [null, null, null, null]}}, "fermi_level_above_the_conduction_band_bottom_eV": {"300 K": [-0.15, -0.09, -0.03, 0.07], "600 K": [-0.33, -0.22, -0.09, 0.07], "900 K": [-0.53, -0.35, -0.17, 0.05]}, "conductivity_mass_in_electron_masses": {"300 K": [1.3, 1.3, 1.3, 1.3], "600 K": [1.3, 1.3, 1.3, 1.4], "900 K": [1.4, 1.4, 1.4, 1.4]}, "seebeck_mass_in_electron_masses": {"300 K": [4.1, 4.1, 3.9, 2.8], "600 K": [2.9, 2.9, 2.9, 2.3], "900 K": [2.4, 2.4, 2.4, 2.1]}, "highest_power_factor_over_relaxation_time_1e10_W_per_m_K2_s": {"300 K": 22, "600 K": 35, "900 K": 47}, "doping_at_that_power_factor_per_cm3": {"300 K": 3e+20, "600 K": 5e+20, "900 K": 7e+20}, "seebeck_coefficient_at_that_power_factor_microvolt_per_K": {"300 K": -175, "600 K": -180, "900 K": -179}, "gap_of_these_bands_eV": 4.31}, "structure": {"cell": {"a": 6.589, "b": 7.685, "c": 12.528}, "sites": [["La", "4c", 0.0486, 0.25, 0.5231], ["Ta", "4a", 0, 0, 0], ["Ta", "8d", 0.2188, 0.0022, 0.2836], ["O", "4c", 0.1918, 0.25, 0.3186], ["O", "4c", 0.2938, 0.25, 0.7959], ["O", "4c", 0.4364, 0.25, 0.5204], ["O", "8d", 0.0271, 0.0327, 0.1565], ["O", "8d", 0.0899, 0.017, 0.6657], ["O", "8d", 0.2165, 0.5278, 0.4568]], "relaxed_in": "r²SCAN", "starting_structure": "a measured one from the Crystallography Open Database"}, "ground_state": {"method": "r²SCAN", "program": "dft", "energy_above_hull_meV_per_atom": 0, "magnetic_order": "none"}, "notes_on_the_results": {"notes": ["The bands are r²SCAN's, corrected by a fit to HSE06's own levels at 35 k-points. Near the edges the fit misses a point that is left out of it by about 3 meV, on average.", "The bands have a gap of 4.31 eV, against a gap of 3.27 eV in r²SCAN with spin–orbit coupling. HSE06 places f bands only roughly, so these results would be unreliable if the narrow f bands of La lay near a band edge, which this calculation doesn't tell.", "The sums count the calculated bands' states within 1.2 eV of the band edges, with BoltzTraP2's limit on the Fermi function's argument (fd._FD_XMAX) set to 60. For the second set, our script finds the mean squared velocity at each energy in bins of 0.005 meV, on up to eight randomly shifted k-meshes.", "BoltzTraP2 interpolated the bands from 322 k-points that symmetry leaves distinct, and misses further points near the edges by about 1 meV. The crystal's lattice planes lie up to 12.5 Å apart, so each k-point near a band edge was put on a line of 12 across the zone, at right angles to those planes. As a check, the sums were repeated with lines of half as many, and with a Fourier series that is smoother from one line to the next, each time with other random shifts. That changes the given tables of Seebeck coefficients and conductivities by 1% or less, with a coefficient's size taken as at least 86 μV/K and at most 500. The values along an axis are null wherever it conducts under 2% as well as the best, since the fit's errors of a few meV can exceed the bands' own dispersion along it.", "The values without an axis are for grains of all orientations side by side. It can conduct under 5% as well along a and along c as it does at best, so the coefficient there is of little use."]}, "run_times": {"this_property": ["r²SCAN+SOC single point with band energies, 9 runs (52 atoms, 18 k-points): from 50 s (bands at 5 k-points) to 2.1 min (bands at 37 k-points) on 16 vCPUs (AMD EPYC), summing to 16 min.", "Gaussian-process model of a hybrid's correction to the bands, 3 runs: 2 s each on 4 vCPUs (AMD EPYC), summing to 6 s.", "HSE06+SOC single point with band energies, 5 runs (52 atoms, 8 k-points, bands at 6 k-points, light settings): 13 to 17 min each on 8 vCPUs (AMD EPYC), summing to 74 min.", "r²SCAN+SOC single point with band energies, 3 runs (52 atoms, 18 k-points): from 4.0 min to 6.0 min (both of those: bands at 33 k-points) on 16 vCPUs (Intel Xeon), summing to 16 min.", "BoltzTraP2, band interpolation and Boltzmann transport, 3 runs (52 atoms, 33 bands): from 21 s to 24 s (both of those: 322 irreducible k-points) on 4 vCPUs (AMD EPYC), summing to 66 s.", "Together these used 18 vCPU-hours."]}}